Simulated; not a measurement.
{"formula": "C11H14N2OS", "space_group": "P-1", "property": "Bader charges", "method": {"name": "r²SCAN+rVV10, with Bader's analysis of the density", "program": "our DFT code", "known_error": "In our tests on over 100 crystals, our DFT code's and VASP's mean charges of an element differed by 0.01 e in the median, and by about 0.3 e at most, in perchlorates, where our DFT code's match a calculation with all the electrons."}, "notes": ["Sites are numbered by element in the order of the structure's list, and are given only where an element's atoms differ by 0.05 e or more.", "A Bader charge is not an oxidation state: in a salt it's usually smaller, and in an alloy it also counts how the atoms share the space.", "Our own script averages the atoms' charges, and gives any maximum of the density on a bond between two like atoms of a non-metal or metalloid to those atoms.", "The remaining notes are on the crystal's structure and ground state.", "In a crystal of molecules, the gap in r²SCAN+rVV10 was typically 35 to 45% narrower than by G₀W₀ in our tests."], "structure": {"cell": {"a": 4.785, "b": 10.758, "c": 10.97, "alpha": 106.51, "beta": 100.29, "gamma": 93.13}, "sites": [["C", "2i", 0.0068, 0.0057, 0.2483], ["C", "2i", 0.0527, 0.7412, 0.6171], ["C", "2i", 0.1001, 0.2338, 0.2835], ["C", "2i", 0.1461, 0.9704, 0.6527], ["C", "2i", 0.1352, 0.1069, 0.2139], ["C", "2i", 0.1496, 0.3926, 0.1652], ["C", "2i", 0.1794, 0.8432, 0.5839], ["C", "2i", 0.3059, 0.0807, 0.1096], ["C", "2i", 0.3484, 0.8174, 0.4784], ["C", "2i", 0.3143, 0.32, 0.7835], ["C", "2i", 0.4388, 0.4352, 0.7522], ["H", "2i", 0.0301, 0.9059, 0.1955], ["H", "2i", 0.0677, 0.6407, 0.5645], ["H", "2i", 0.1372, 0.2693, 0.7049], ["H", "2i", 0.2407, 0.0511, 0.6273], ["H", "2i", 0.2073, 0.1148, 0.0289], ["H", "2i", 0.2331, 0.5412, 0.0906], ["H", "2i", 0.2364, 0.352, 0.8742], ["H", "2i", 0.2882, 0.8754, 0.4125], ["H", "2i", 0.3158, 0.7143, 0.4229], ["H", "2i", 0.3212, 0.9766, 0.0719], ["H", "2i", 0.4231, 0.393, 0.3248], ["H", "2i", 0.4746, 0.2539, 0.7968], ["H", "2i", 0.4228, 0.1568, 0.4811], ["H", "2i", 0.5215, 0.1321, 0.1452], ["O", "2i", 0.3265, 0.4708, 0.6602], ["N", "2i", 0.2412, 0.3432, 0.2611], ["N", "2i", 0.3088, 0.5036, 0.1649], ["S", "2i", 0.1436, 0.6698, 0.9519]], "relaxed_in": "r²SCAN+rVV10", "starting_structure": "a measured one from the Crystallography Open Database"}, "values": {"mean_charges_e": {"C": 0.22, "H": 0.11, "O": -1.22, "N": -1.33, "S": -0.05}, "charges_of_unlike_sites_e": {"C1": -0.05, "C2": -0.03, "C3": 0.34, "C4": -0.05, "C5": 0.02, "C6": 0.79, "C7": -0.01, "C8": -0.02, "C9": -0.03, "C10": -0.06, "C11": 1.49, "H1": 0.04, "H2": 0.08, "H3": 0.06, "H4": 0.04, "H5": 0.04, "H6": 0.48, "H7": 0.08, "H8": 0.02, "H9": 0.01, "H10": 0.03, "H11": 0.51, "H12": 0.05, "H13": 0.04, "H14": 0.05}, "mean_basin_volumes_Å3": {"C": 9.3, "H": 6.0, "O": 18.2, "N": 13.5, "S": 30.3}}, "ground_state": {"method": "r²SCAN+rVV10", "program": "our DFT code", "energy_above_hull_meV_per_atom": 131, "magnetic_order": "none"}, "notes_on_the_results": {"notes": ["The remaining notes are on the crystal's structure and ground state.", "Its volume ends 8% smaller than in the measured structure from which it began. The calculation leaves out thermal and zero-point expansion."]}, "run_times": {"this_property": ["Our DFT code, r²SCAN+rVV10 single point with Bader charges (58 atoms, 72 k-points): 52 s on 16 vCPUs (Intel Xeon)."]}}